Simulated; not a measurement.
{"property": "binding of a point defect to a dislocation", "host": "SiC", "host_structure": "zinc-blende", "dislocation": "90° Shockley partial", "burgers_vector": "1/6⟨112⟩, 1.78 Å long", "line": "⟨110⟩", "glide_plane": "{111}", "core": "C core", "form": "glide set, with the double-period reconstruction", "defect": "P in place of Si", "series": ["Substitutes for Si, and its vacancy, at the 90° Shockley partial (C core; double period) in 3C-SiC, by defect", "P in place of Si at the dislocations of 3C-SiC, by dislocation"], "definition": "The defect's energy in the perfect crystal less that at its best place found at the core, each over the same cell without it, so that a positive value means attraction. The defect is defined by the atoms added and removed, and may take any shape. The main value has the Fermi level at the middle of each method's own gap, and on each side the charge that HSE06 makes stable there, among those found. The cores' own bands keep their filling.", "cell": "A periodic cell of 576 atoms, 12.3 Å long along the line, has two straight dislocations of opposite sign, joined by a ribbon of intrinsic stacking fault. Each lies 15 Å from the nearest other, and the cell was strained to cancel its mean stress, except along the line. The two cores are chemically unlike. One dislocation takes the defect.", "method": "Plane-wave PAW DFT in our DFT code, at 0 K, with no vibrations or spin–orbit coupling. Every run has a cutoff of 330 eV (the middle of its fade, and below the program's default for many elements) and Gaussian smearing of 0.01 eV. r²SCAN relaxed the structures, at its own lattice. The values in HSE06 and a dielectric-dependent r²SCAN hybrid (15.3% exact exchange, which is 1/ε∞ in r²SCAN) are single points on those. Each supercell's energy follows our DFT code's search for lower electronic states, magnetic ones included. The reference is a perfect supercell of 576 atoms with the same length along the line. Forces are under 0.02 eV/Å, at the k-point (¼, ¼, ¼). Charged cells have Kumagai and Oba's correction, with r²SCAN's static permittivity (a mean of 9.8), and the two cells are aligned by the potential at the atoms farthest from the cores. A charge counts only where our own test finds its carriers bound to the defect, and not spread through the cell or along a core. A carrier that only a hybrid's own relaxation would trap is missed.", "search": "At the core the learned potential PET-MAD made 65 relaxations, from unlike sites and from random leaps. At each charge of the main search another learned potential relaxed 45 starts. DFT relaxed 15 structures: the lowest of those and some sites picked for their strain or bonding, and at other charges its own lowest and some with a bond opened. The perfect crystal was searched likewise, with 3 in DFT.", "known_errors": "This kind of calculation missed its small check against measurements. In Si, r²SCAN binds neutral O 44% and neutral B 90% more strongly than measured, and neutral Au 53% more weakly, though measurements average over sites. A weaker check of sites, mostly against images of nitride alloys, passed with 9 of 10: in eight cases in GaN, AlN and diamond (four from one experiment) r²SCAN puts the solute on the observed side of the core, as its size alone would, and in GaN it picks the dislocation that gathers more Al, but not the one that gathers more Mg. Binding energies in other hosts, and the charge levels, are unchecked. In 15 repeats, a cell with 1.8 times the atoms changed r²SCAN's binding by 0.025 eV (3%) on average, and by up to 0.08 eV (20%) for a charged dopant in GaAs. In 5, a longer line changed it by 0.016 eV (1%) on average. In 29 random cases, two searches from different seeds, one twice as wide and neither with exchanges of atoms, gave main values within 0.05 eV in 25. For a vacancy and an interstitial in SiC they differed by 0.6 and 0.7 eV (19 and 66%). In 6 cases the energy at some charge differed by over 0.1 eV, so the other charges and the levels are less sure. On 67 bindings in 14 semiconductors, r²SCAN in VASP differed by 0.024 eV (2%) on average, and at most by 0.18 eV (43%), for Cu in InP. That leaves out five in which VASP ended in another spin state, and those in which it gave no value. In 58 tests of r²SCAN, PBEsol and RPBE on small cells, these settings gave forces within 0.5% of those at 600 eV with the default cores.", "charge": {"at_the_core": 1, "in_the_perfect_crystal": 1}, "binding_energy_eV": {"r²SCAN": 0.29, "HSE06": 0.3, "dielectric-dependent r²SCAN hybrid": 0.3}, "agreement": "All find attraction. They span 0.01 eV, or 3% of their mean size.", "by_charge": {"+1": {"r²SCAN at the core": "4 C at 1.77–1.83 Å, 0.0 μB", "r²SCAN in the perfect crystal": "4 C at 1.82 Å, 0.0 μB", "binding_eV": {"r²SCAN": 0.29, "HSE06": 0.3}}, "0": {"r²SCAN at the core": "4 C at 1.73–1.83 Å, 1.0 μB, but not stable while the clean core is neutral, so the core itself may hold these carriers", "r²SCAN in the perfect crystal": "leaves electrons in a band"}, "−1": {"r²SCAN at the core": "4 C at 1.70–1.84 Å, 0.0 μB, but not stable while the clean core is neutral, so the core itself may hold these carriers", "r²SCAN in the perfect crystal": "leaves electrons in a band"}}, "charge_levels": {"about": "Transitions between the charges that count, in eV above the perfect crystal's valence edge, so with no shallow, hydrogen-like ones. HSE06 has only the charges that r²SCAN makes stable, or nearly so, in or near its gap, at the core or in the crystal. The core's are given only within the window in which the clean core stays neutral, as judged by the clean array's bands and by opening a bond to trap two carriers.", "r²SCAN": {"crystal's_gap": 1.72, "in_the_perfect_crystal": "none found", "window": [0.52, 1.72], "at_the_core": "none found", "binding_eV_with_the_Fermi_level_at_the_window's_ends": [0.29, 0.29]}, "HSE06": {"crystal's_gap": 2.23, "in_the_perfect_crystal": "none found", "window": [0.55, 2.23], "at_the_core": "none found", "binding_eV_with_the_Fermi_level_at_the_window's_ends": [0.3, 0.3]}}, "by_place": {"about": "r²SCAN's binding at each unlike place that it relaxed, with the charge +1 there and in the perfect crystal.", "columns": ["x from the core's middle (Å)", "y", "the clean site's volume (% over the crystal's)", "nearest atoms", "binding (eV)"], "rows": [[-2.4, -2.0, -4.2, "4 C at 1.77–1.83 Å", 0.29], [-1.7, -4.5, -4.6, "4 C at 1.76–1.81 Å", 0.28], [-3.0, 0.6, -2.6, "4 C at 1.79–1.85 Å", 0.17], [-8.8, -6.9, 0.2, "4 C at 1.82–1.83 Å", 0.02, "between the dislocations"], [-0.5, 0.6, 5.1, "4 C at 1.80–1.97 Å", -0.09], [3.0, 0.6, 6.8, "4 C at 1.77–1.96 Å", -0.31]]}, "structures_in_r²SCAN": {"about": "Of the main states. Atoms are given in Å from the guest, with z along the line, and at the core y normal to {111}. The crystal's nearest neighbours are 1.89 Å apart. A Löwdin charge depends on its basis, and suits only a comparison of the two places.", "clean_core": {"period_ang": 6.16, "in_6.16_ang_of_line": {"rings_of_3_4_5_or_7_atoms": {"5": 4, "7": 8}, "atoms_without_their_four_usual_neighbours": {"C bonded to 1 C and 3 Si": 4}}, "shortest_and_longest_bonds_ang": {"Si–C": [1.82, 2.01], "C–C": [1.68, 1.69]}, "least_and_greatest_bond_angle_deg": [92, 136]}, "at_the_core": {"ang_from_the_core's_middle": 3.1, "side": "the extra half-plane's (compressed)", "clean_site's_Voronoi_volume_percent_over_the_crystal's": -4.2, "clean_site's_neighbours": {"C": 4}, "electron's_potential_energy_at_the_clean_site_over_the_far_atoms'_eV": 0.22, "nearest_atoms": "4 C at 1.77–1.83 Å", "ang_off_its_site": 0.02, "host_atoms_that_moved_over_0.3_bonds": 0, "Lowdin_charge_e": 1.3, "moment_added_to_the_cell_muB": 0.0, "charge_correction_eV": 0.09, "atoms": ["P 0.00 0.00 0.00", "C 0.75 -0.67 -1.46", "C -1.72 -0.53 0.02", "C 0.81 -0.55 1.53", "C 0.38 1.78 -0.20", "C 1.91 1.81 -0.85", "Si 2.46 -0.01 -1.33", "Si -2.59 0.13 -1.54", "Si -0.43 2.60 1.47", "Si -2.58 0.13 1.56", "Si 0.78 -2.47 1.57", "Si 0.75 -2.53 -1.50", "Si 0.00 0.07 -3.06", "Si -1.84 -2.44 0.02", "Si -0.59 2.60 -1.59", "Si 0.00 0.07 3.11", "Si 2.62 0.03 1.72", "C -2.29 2.00 1.50"]}, "in_the_perfect_crystal": {"nearest_atoms": "4 C at 1.82 Å", "ang_off_its_site": 0.0, "host_atoms_that_moved_over_0.3_bonds": 0, "Lowdin_charge_e": 1.29, "moment_added_to_the_cell_muB": 0.0, "charge_correction_eV": 0.09, "atoms": ["P 0.00 0.00 0.00", "C -1.72 -0.61 0.00", "C 0.00 1.82 0.00", "C 0.86 -0.61 -1.49", "C 0.86 -0.61 1.49", "Si -2.67 0.01 1.56", "Si -2.67 0.01 -1.56", "Si -0.90 2.51 -1.56", "Si -0.90 2.51 1.56", "Si 2.68 0.01 -1.53", "Si 0.88 -2.53 -1.53", "Si 0.88 -2.53 1.53", "Si -1.77 -2.53 0.00", "Si 2.68 0.01 1.53", "Si 1.80 2.51 0.00", "Si -0.02 0.01 -3.09", "Si -0.02 0.01 3.09"]}}, "run_times": ["r²SCAN relaxation of the host alone in the dipole's cell, with a search for lower electronic states, in our DFT code (576 atoms): 19 s on one H100.", "a search of a defect's sites and shapes, with the learned potential PET-MAD, 2 runs (576 atoms): 201 to 412 s each on 16 vCPUs (AMD EPYC, Intel Xeon).", "r²SCAN relaxation of the defect in the dipole's cell, with a search for lower electronic states, in our DFT code, 15 runs (576 atoms): 18 to 33 s each on one H100.", "relaxations with a learned potential, and not DFT, 6 runs (576 atoms): 5 to 7 s each on one shared H100.", "r²SCAN relaxation of the host after the guest has left, in the dipole's cell, with a search for lower electronic states, in our DFT code, 2 runs (576 atoms): 19 s each on one H100.", "HSE06 single point of the defect in the dipole's cell, with a search for lower electronic states, in our DFT code, 3 runs (576 atoms): 29 to 30 s each on one H100.", "HSE06 single point of the host alone in the dipole's cell, with a search for lower electronic states, in our DFT code (576 atoms): 29 s on one H100.", "r²SCAN relaxation of carriers that the clean core traps, in the dipole's cell, with a search for lower electronic states, in our DFT code, 2 runs (576 atoms): 24 to 63 s each on one H100.", "dielectric-dependent r²SCAN hybrid single point of the defect in the dipole's cell, with a search for lower electronic states, in our DFT code (576 atoms): 39 s on one H100.", "dielectric-dependent r²SCAN hybrid single point of the host alone in the dipole's cell, with a search for lower electronic states, in our DFT code (576 atoms): 43 s on one H100.", "r²SCAN relaxation of the host alone in the perfect supercell, with a search for lower electronic states, in our DFT code (576 atoms): 245 s on 16 vCPUs (AMD EPYC).", "r²SCAN relaxation of the defect in the perfect supercell, with a search for lower electronic states, in our DFT code, 3 runs (576 atoms): 17 to 35 s each on one H100.", "HSE06 single point of the defect in the perfect supercell, with a search for lower electronic states, in our DFT code (576 atoms): 29 s on one H100.", "HSE06 single point of the host alone in the perfect supercell, with a search for lower electronic states, in our DFT code (576 atoms): 29 s on one H200.", "dielectric-dependent r²SCAN hybrid single point of the defect in the perfect supercell, with a search for lower electronic states, in our DFT code (576 atoms): 39 s on one H100.", "dielectric-dependent r²SCAN hybrid single point of the host alone in the perfect supercell, with a search for lower electronic states, in our DFT code (576 atoms): 36 s on one H200."]}